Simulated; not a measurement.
{"formula": "Sr2MgMoO6", "space_group": "I4/m", "property": "point defect", "of": {"defect": "Mn on Mg's site"}, "method": {"name": "r²SCAN supercell at one k-point, searched from several starting structures in PBEsol, corrected for its size, and set against HSE06's band edges", "program": "VASP 6.6.1, with our DFT code for the band edges and the permittivity, and pydefect 0.10.1 for the correction", "known_error": "Twenty-nine levels of Ti to Cu, nearly all in tetrahedral semiconductors, were 0.2 eV from measured ones on average, but both in gaps of over 3.5 eV were 0.8 too high; formation energies were 0.5 eV off for Schottky and Frenkel pairs, nearly all in halides, and a like calculation of neutral oxygen vacancies was 0.8 eV off."}, "notes": ["Charges from +5 to −1 were calculated, in a supercell of 60 atoms whose images lie 9.6 Å apart. There, at one mean-value k-point, away from Γ, VASP relaxed 34 defect structures with PBEsol, and then, with r²SCAN, the best at each charge that the defect held. A relaxation stops, often at its first step in the second functional, once it is predicted to gain under 4 meV more in the first or 8 meV in the second, and that gain is counted. One that runs out of steps may have up to 50 meV left. The size correction (after Kumagai and Oba) uses a static permittivity of 21 to 25 by axis.", "The remaining notes are on the crystal's structure and ground state.", "A measured crystal that otherwise matches it is reported with a distortion to a lower symmetry, which the calculated one lacks.", "The gap in r²SCAN is typically 20 to 30% too narrow, by our tests."], "structure": {"cell": {"a": 5.559, "c": 7.959}, "sites": [["Sr", "4d", 0, 0.5, 0.25], ["Mg", "2a", 0, 0, 0], ["Mo", "2b", 0, 0, 0.5], ["O", "4e", 0, 0, 0.259], ["O", "8h", 0.2239, 0.2946, 0]], "relaxed_in": "r²SCAN", "starting_structure": "a measured one from the Crystallography Open Database"}, "values": {"host_band_gap_eV": 3.54, "stable_charges": [5, 4, 3, 2, 1, 0], "transition_levels": [{"charges": "+5/+4", "above_valence_band_eV": 0.48, "below_conduction_band_eV": 3.06}, {"charges": "+4/+3", "above_valence_band_eV": 0.78, "below_conduction_band_eV": 2.77}, {"charges": "+3/+2", "above_valence_band_eV": 0.88, "below_conduction_band_eV": 2.67}, {"charges": "+2/+1", "above_valence_band_eV": 2.92, "below_conduction_band_eV": 0.62}, {"charges": "+1/0", "above_valence_band_eV": 3.0, "below_conduction_band_eV": 0.55}], "formation_energy_with_fermi_level_at_valence_band_top_eV": {"+5": -8.08, "+4": -7.6, "+3": -6.82, "+2": -5.94, "+1": -3.02, "0": -0.03, "-1": 4.41}, "formation_energy_with_fermi_level_in_mid_gap_eV": -2.4, "growth_for_these_energies": {"favours_the_defect": "most", "chemical_potentials_from_elements_at_0_K_eV": {"Mn": -0.57, "Mg": -2.78}, "in_equilibrium_with": ["solid Sr₂MnMoO₆ from the Materials Project"]}, "unpaired_electrons": {"+5": null, "+4": 3, "+3": null, "+2": 3, "+1": 4, "0": 5}, "capture_of_a_carrier": {"charge_before": 3, "captures": "electron", "zero_phonon_line_eV": 2.67, "relaxation_energy_eV": 0.49, "mean_phonon_energy_meV": 59, "huang_rhys_factor": 8.3, "classical_barrier_to_nonradiative_capture_eV": 2.43, "emission_peak_if_radiative_eV": 2.18, "emission_width_at_300_K_eV": 0.44}}, "ground_state": {"method": "r²SCAN", "program": "our DFT code", "energy_above_hull_meV_per_atom": 0, "magnetic_order": "none"}, "notes_on_the_results": {"notes": ["Aligned by the mean electrostatic potential, HSE06's valence-band top lies 0.73 eV below r²SCAN's, and its conduction-band bottom 0.24 eV above r²SCAN's, whose gap is 2.57 eV with the supercell's settings. Unless it is said below, a deep level stays put while those edges move, so its depth changes by that edge's shift.", "At a charge of +3, with four unpaired electrons and 68% of the atoms' spin on one Mn, it has 6 O at 1.89 to 1.94 Å, where Mg had 6 O at 2.06 Å. At a charge of +2, with three unpaired electrons and 92% of the atoms' spin on one Mn, it has 6 O at 1.91 to 1.95 Å, where Mg had 6 O at 2.06 Å. At a charge of +4, with three unpaired electrons and 56% of the atoms' spin on one Mn, it has 6 O at 1.85 to 1.90 Å, where Mg had 6 O at 2.06 Å. At a charge of +1, with four unpaired electrons and 93% of the atoms' spin on one Mn, it has 6 O at 1.91 to 2.08 Å, where Mg had 6 O at 2.06 Å. At a charge of +5, with two unpaired electrons and 41% of the atoms' spin on one Mn, it has 6 O at 1.78 to 1.88 Å, where Mg had 6 O at 2.06 Å.", "At a charge of +3 the defect can capture an electron from the conduction-band bottom, which frees 2.67 eV. The atoms then move, by 1.4 amu^½ Å in mass-weighted distance, and give 0.49 eV to phonons, so the emission peaks at 2.18 eV. Of that relaxation, 0.20 eV is the correction for the cell's size, mostly for the ions' polarisation beyond it. The motion and its forces are only those within the cell. By the forces that set off that motion, the phonons' mean energy is 59 meV, and so the Huang–Rhys factor is 8.3. That makes the band 0.40 eV wide at half its height in the cold, and 0.44 eV at 300 K. The two states' parabolas cross 2.4 eV up, which is the classical barrier to capture without light. Any error in HSE06's gap passes into these energies. Stiff modes rule the phonons' mean energy, so the Huang–Rhys factor is a lower bound. This isn't the light of a transition within Mn's own d or f shells, which wasn't calculated. The electron is taken from its band's edge, though by this method it first traps itself in this crystal, by 0.34 eV, which would lower the zero-phonon line by as much. In our tests in GaN, this method's emission peaks were 0.15 to 0.9 eV too low.", "Where Mn has a partly filled d or f shell, its levels are less sure, since r²SCAN misplaces such a shell. The spin isn't settled, since with no unpaired electrons the charge of +5 lies only about 0.05 eV higher than with two; and with two unpaired electrons the charge of +3 lies only about 0.01 eV higher than with four. At a charge of +5 the correction for the cell's size is 0.0 eV. It takes the charge as a point, and hasn't been tested here at so high a charge, so what rests on that state is less sure than usual.", "O₂ is taken as no richer than at 1000 K and 1 bar, and all else is at 0 K. With the Fermi level less than 3.02 eV above the valence-band top its energy is below zero, so it would form until it had pushed the Fermi level back. When neutral it costs about nothing, so it mixes freely with the host.", "The level (+5/+4) lies inside r²SCAN's own valence band, and would leave the gap if it moved with that edge to HSE06's. By this method, the last hole at a charge of +5 is bound hardly more deeply, if at all, than one that traps itself in the perfect crystal, which gains 0.55 eV with its self-interaction avoided. So it may belong or pass to the host, and that charge may not be stable. The charges +3 and +1 are stable by 0.05 eV at most, which is within this method's error, so they may not all be stable. Its structure at a charge of 0 isn't described here, and may differ by bonds that are broken or made. Only the nearest neighbours are listed, so longer bonds may be left out. In such a compound of Mo, HSE06's gap may be too wide as well as too narrow, and the levels' depths err with it. The edges' error also passes into the formation energies of charged states, and of those with a shallow or localised carrier.", "The remaining notes are on the crystal's structure and ground state.", "The crystal's relaxation began in space group P-1 with 10 atoms in the primitive cell, and ended within 0.03 Å of the higher symmetry of space group I4/m."]}, "run_times": {"this_property": ["Our DFT code, r²SCAN single point (10 atoms, 4×4×4 k-mesh): 7 s on 4 vCPUs (AMD EPYC).", "Our DFT code, r²SCAN single point (10 atoms, 7×7×7 k-mesh): 10 s on 16 vCPUs (AMD EPYC).", "Our DFT code, HSE06 single point with band energies (10 atoms, 4×4×4 k-mesh, bands at 1 k-point): 35 s on 16 vCPUs (AMD EPYC).", "Our DFT code, r²SCAN single point with band energies (10 atoms, 210 k-points, bands at 4 k-points): 16 s on 4 vCPUs (AMD EPYC).", "Our DFT code, r²SCAN DFPT Γ-point phonons, permittivity and Born charges with their ground state (10 atoms, 5×5×5 k-mesh, further k-points of its own for the field's response): 34 s on 16 vCPUs (AMD EPYC).", "pydefect, finite-size charge corrections, 41 runs: 2 to 3 s each on 4 vCPUs (AMD EPYC), summing to 96 s.", "Its runs, timed or not, include those on the perfect crystal, and any on an element, but not those behind its hull of competing phases."]}}